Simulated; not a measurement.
{"formula": "Zr3Ni4Sb2As2", "space_group": "I-42m", "property": "infrared spectrum", "method": {"name": "r²SCAN, from the harmonic vibrations at Γ and the Born charges", "program": "dft", "known_error": "In our tests of r²SCAN on 200 measured infrared and Raman lines of 41 crystals, half of the frequencies were within 1.6% and nine in ten within 7%, soft ones worst, but no intensity was compared with a measurement."}, "notes": ["By symmetry, the optical modes are 3A1 + 2B1, seen in Raman spectra alone; 5B2 + 9E, seen in both Raman and infrared spectra; and 2A2, seen in neither.", "Only a few kinds of bond are examined in naming a mode's motion, so it may also stretch others.", "The lines are at their harmonic, transverse frequencies. Stability away from Γ wasn't calculated. Intensities are areas, averaged over directions and for a mole of the formula as it's written. A relative one has the largest as 100, and is null where symmetry forbids the line. Brackets give the direction of the field that is absorbed. Only the main shares of the kinetic energy are given.", "The values leave out spin–orbit coupling."], "caution": "Some of these results are doubtful; see the notes after them.", "structure": {"cell": {"a": 5.995, "c": 11.486}, "sites": [["Zr", "2a", 0, 0, 0], ["Zr", "4d", 0, 0.5, 0.25], ["Ni", "8i", 0.2433, 0.2433, 0.1225], ["Sb", "4e", 0, 0, 0.2653], ["As", "4c", 0, 0.5, 0]], "relaxed_in": "r²SCAN", "starting_structure": "a calculated one from the Open Quantum Materials Database"}, "values": {"infrared_active_lines": 14, "strongest_line_cm-1": 243, "its_intensity_km_per_mol": 592, "total_intensity_km_per_mol": 2332, "highest_polar_longitudinal_frequency_cm-1": 268, "lines": [{"frequency_cm-1": 111, "symmetry": "E (⊥ c)", "relative_intensity": 3, "raman_active": true, "kinetic_energy": "Sb 46%, Zr 33%, As 18%"}, {"frequency_cm-1": 117, "symmetry": "B2 (∥ c)", "relative_intensity": 0, "raman_active": true, "kinetic_energy": "Sb 45%, Zr 40%"}, {"frequency_cm-1": 125, "symmetry": "A1", "relative_intensity": null, "raman_active": true, "kinetic_energy": "Sb 89%"}, {"frequency_cm-1": 131, "symmetry": "E (⊥ c)", "relative_intensity": 2, "raman_active": true, "kinetic_energy": "As 71%, Sb 21%"}, {"frequency_cm-1": 142, "symmetry": "E (⊥ c)", "relative_intensity": 4, "raman_active": true, "kinetic_energy": "Zr 59%, As 21%"}, {"frequency_cm-1": 150, "symmetry": "B1", "relative_intensity": null, "raman_active": true, "kinetic_energy": "Ni 64%, Zr 36%"}, {"frequency_cm-1": 159, "symmetry": "E (⊥ c)", "relative_intensity": 0, "raman_active": true, "kinetic_energy": "Ni 81%"}, {"frequency_cm-1": 165, "symmetry": "E (⊥ c)", "relative_intensity": 23, "raman_active": true, "kinetic_energy": "Ni 58%, As 23%"}, {"frequency_cm-1": 177, "symmetry": "A2", "relative_intensity": null, "raman_active": false, "kinetic_energy": "Ni 68%, As 32%"}, {"frequency_cm-1": 195, "symmetry": "A1", "relative_intensity": null, "raman_active": true, "kinetic_energy": "Ni 94%", "motion": "stretches Ni–Sb"}, {"frequency_cm-1": 200, "symmetry": "E (⊥ c)", "relative_intensity": 8, "raman_active": true, "kinetic_energy": "As 41%, Ni 24%, Zr 20%", "motion": "stretches Ni–As"}, {"frequency_cm-1": 200, "symmetry": "B2 (∥ c)", "relative_intensity": 9, "raman_active": true, "kinetic_energy": "Ni 84%", "motion": "stretches Ni–Sb"}, {"frequency_cm-1": 206, "symmetry": "B1", "relative_intensity": null, "raman_active": true, "kinetic_energy": "Zr 64%, Ni 36%"}, {"frequency_cm-1": 210, "symmetry": "B2 (∥ c)", "relative_intensity": 22, "raman_active": true, "kinetic_energy": "Zr 34%, Ni 28%, Sb 24%"}, {"frequency_cm-1": 218, "symmetry": "A2", "relative_intensity": null, "raman_active": false, "kinetic_energy": "As 68%, Ni 32%", "motion": "stretches Ni–As"}, {"frequency_cm-1": 239, "symmetry": "E (⊥ c)", "relative_intensity": 90, "raman_active": true, "kinetic_energy": "Zr 59%, Ni 24%"}, {"frequency_cm-1": 239, "symmetry": "B2 (∥ c)", "relative_intensity": 62, "raman_active": true, "kinetic_energy": "Zr 47%, As 37%"}, {"frequency_cm-1": 243, "symmetry": "E (⊥ c)", "relative_intensity": 100, "raman_active": true, "kinetic_energy": "Zr 50%, Ni 36%"}, {"frequency_cm-1": 245, "symmetry": "A1", "relative_intensity": null, "raman_active": true, "kinetic_energy": "Ni 94%", "motion": "stretches Ni–Sb"}, {"frequency_cm-1": 253, "symmetry": "B2 (∥ c)", "relative_intensity": 40, "raman_active": true, "kinetic_energy": "Ni 45%, Zr 40%"}, {"frequency_cm-1": 262, "symmetry": "E (⊥ c)", "relative_intensity": 31, "raman_active": true, "kinetic_energy": "Ni 38%, Sb 33%, Zr 28%", "motion": "stretches Ni–Sb"}]}, "ground_state": {"method": "r²SCAN", "program": "dft", "energy_above_hull_meV_per_atom": 70, "magnetic_order": "none"}, "notes_on_the_results": {"notes": ["The second strongest line, at 239 cm⁻¹, is 90% as strong as the strongest, so a small error could make them change places.", "The Born charges, as means over directions and each element's atoms, are 2.71 for Zr, −2.71 for Ni, 1.18 for Sb and 0.18 for As. A line's dipole needn't follow from the mean Born charges, since their principal values run from −3.21 to −2.12 for Ni and from −0.29 to 0.73 for As.", "The remaining notes are on the crystal's structure and ground state.", "Without spin–orbit coupling, a narrow gap in r²SCAN of a compound of Sb, Te, Hg or Tl can be too wide as well as too narrow."]}, "run_times": {"this_property": ["r²SCAN DFPT Γ-point phonons, permittivity and Born charges with their ground state (11 atoms, 147 k-points, further k-points of its own for the field's response): 1.7 min on 16 vCPUs (Intel Xeon)."]}}